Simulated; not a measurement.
{"molecule": "TaS", "what": "How tantalum monosulfide ionises, takes up an electron and breaks into ions, in the gas", "formula": "STa", "about": "Each species is calculated as one molecule in vacuum, in its lowest form found. Molecules are chosen to fill series, and some have never been made.", "series": ["The ions of MS, in the gas", "The ions of TaX (X doubly bound), in the gas", "Ions by the loss of S from MS, in the gas", "Ions by the loss of X from TaX (X doubly bound), in the gas"], "method": {"program": "PySCF 2.15.1, with density fitting. Our own code converges most of its orbitals, by direct minimisation, moves the atoms, and does some of its sums in a faster order.", "structures": "Relaxed in ωB97X-D3(BJ) and def2-TZVP (def2-SVP on C and H past 12 atoms), with core potentials beyond Kr, and with diffuse s and p functions for an anion. Differences of its forces gave the harmonic vibrations. Hirshfeld's charges and spins rest on spherical, spin-restricted Hartree–Fock atoms in their ground configurations, with fractional fillings.", "search": "A neutral's shapes, conformers and spins were searched with the learned potential OrbMol-v2, and then with DFT. Each ion was relaxed in its likely spins, first in def2-SVP, from the neutral's structure, from forms that the potential proposed and, with up to 8 atoms, from stretched and bent ones. It's the lowest form that any start reached, even if its bonds changed. Other isomers weren't searched for, and may lie lower.", "energies": "Differences of single points on those structures, with all electrons and scalar relativity (X2C), in x2c-TZVPPall with diffuse s, p and d functions (on H, x2c-TZVPall with a diffuse s). Each electronic state is the lowest found in ωB97X-D3(BJ), and the other methods start from it. Open shells are unrestricted, and so is a singlet where that was found to lower it. The main method is ωB97M-V, whose VV10 term is added after convergence, and B2GP-PLYP is a double hybrid. Each species has the spin that is lowest in ωB97M-V, unless all three other functionals put another lower. PBE0, and r²SCAN more so, tend to spread a hole or an extra electron too widely, which makes such ions too stable. An anion counts only if it holds its electron, in ωB97M-V and at its own structure, since the energy of one that doesn't depends on the basis.", "CCSD(T)": "On BHandHLYP's determinant of the same state, in x2c-QZVPPall with diffuse s to f functions (on H, x2c-TZVPPall with diffuse s and p). The empty orbitals are cut to the natural ones with fillings over about 10⁻⁴, and MP2 adds the rest. The valence is correlated, with the outer core of groups 1 to 12 and the filled d shell of groups 13 and 14. It isn't extrapolated to a complete basis.", "shared_terms": "Every method's value includes the same spin–orbit shift, from two-component X2C with Boettger's screening, in a split-valence basis, with 30% exact and 70% non-collinear Slater exchange, whose spin part is scaled where a transition metal's spin would otherwise change. In tests that scaling itself lowered a state by up to 0.14 eV (2% of an ionisation energy), and which states had it isn't recorded. The shift can also miss much of a degenerate level's lowering, which matters most in small radicals of heavy metals. Adiabatic values and thresholds are for 0 K, with the same unscaled zero-point energies. Vertical ones have none. An affinity is positive where the anion lies below the neutral."}, "checks_against_measurements": ["On 24 measured vertical ionisation energies of transition metals' compounds (d⁰ and d¹⁰ halides and oxides, metallocenes and two carbonyls), ωB97M-V is off by a mean of 0.22 eV (2.3%), which passes the limit of 5% that was set beforehand, as do its trends. It had no case like this one, so this counts as unchecked.", "On 23 measured adiabatic ionisation energies of transition metals' compounds (small oxides, carbonyls, Cp compounds and three monofluorides), ωB97M-V is off by a mean of 0.22 eV (2.9%), which passes the limit of 5% that was set beforehand, as do its trends. It had no case like this one, so this counts as unchecked.", "On 36 measured adiabatic electron affinities of transition metals' compounds (mostly oxides and carbonyls, with only two halides), ωB97M-V is off by a mean of 0.20 eV (9.8%), which passes the limit of 12% that was set beforehand, as do its trends. It had no case like this one, so this counts as unchecked.", "On 14 measured vertical detachment energies (two thirds of them of metal halides' closed-shell anions), ωB97M-V is off by a mean of 0.13 eV (2.7%), but that is too few to judge. It gave no value for 1 more. Its mean signed error is -2.0%, and its largest is 0.22 eV. Its differences between related molecules are 17% off, and 5 of the 5 that are clearly not zero have the right sign. The other methods' mean errors are PBE0-D3(BJ) 11.1% on 14, r²SCAN-D4 15.0% on 14, B2GP-PLYP-D3(BJ) 5.4% on 14, CCSD(T) 1.2% on 14.", "On 16 measured thresholds of dissociative ionisation (of halomethanes, three hydrides and three carbonyls), ωB97M-V is off by a mean of 0.25 eV (2.1%), which passes the limit of 3% that was set beforehand, as do its trends. It had no case like this one, so this counts as unchecked.", "Vertical affinities and the other thresholds have no check of their own."], "check_of_the_search": "120 of these molecules, of up to 25 atoms, were drawn at random and calculated again from other starts, with twice the search. Of 63 main-group ones, 59 kept their ionisation energies and adiabatic affinity within 0.05 eV (about 0.5% of an ionisation energy), and in 1 a value changed by over 0.2 eV or only one search found the ion. Of 57 with a transition metal, 54 kept their ionisation energies and adiabatic affinity within 0.05 eV (about 0.5% of an ionisation energy), and in none a value changed by over 0.2 eV or only one search found the ion.", "check_in_a_second_code": "Psi4 1.11 repeated ωB97M-V's single points for 56 small molecules drawn at random, from its own first guess and with no search for the electronic state. Of 99 adiabatic ionisation energies and affinities, 88 agree within 0.02 eV (about 0.2% of an ionisation energy, or 1% of an affinity), and 9 differ by over 0.1 eV. In 8 of those Psi4's total energies are the higher, as they would be if it stopped in a higher state. The median difference is 0.3 meV. ", "doubts": ["One determinant may give only part of the spin–orbit lowering of the free Ta, so thresholds that produce it may be too high.", "One determinant may give only part of the spin–orbit lowering of the free Ta⁺, so thresholds that produce it may be too high.", "One determinant may give only part of the spin–orbit lowering of the free Ta⁻, so thresholds that produce it may be too high.", "Some of these results are doubtful; see the notes after them."], "ionisation": {"vertical_ionisation_energy": {"eV": {"ωB97M-V": 7.65, "PBE0-D3(BJ)": 7.35, "r²SCAN-D4": 7.19, "B2GP-PLYP-D3(BJ)": 7.47, "CCSD(T)": 7.56}, "agreement": "They agree on its sign, and span 0.46 eV (6% of ωB97M-V's).", "of_which_eV": {"spin–orbit": 0.05}}, "adiabatic_ionisation_energy": {"eV": {"ωB97M-V": 7.63, "PBE0-D3(BJ)": 7.34, "r²SCAN-D4": 7.18, "B2GP-PLYP-D3(BJ)": 7.46, "CCSD(T)": 7.58}, "agreement": "They agree on its sign, and span 0.45 eV (6% of ωB97M-V's).", "of_which_eV": {"zero-point": 0.0, "spin–orbit": 0.05}}, "the_ion's_relaxation_from_the_neutral's_structure_in_ωB97M-V_eV": -0.02, "the_orbital_that_is_emptied_in_ωB97M-V": {"percent_on": {"Ta 6s": 76, "Ta 5d": 20}, "rms_radius_Å": 1.8, "without_that_electron_it_is_a": "triplet"}}, "attachment": {"vertical_electron_affinity": {"eV": {"ωB97M-V": 1.08, "PBE0-D3(BJ)": 1.22, "r²SCAN-D4": 1.28, "B2GP-PLYP-D3(BJ)": 0.88, "CCSD(T)": 1.1}, "agreement": "They agree on its sign, and span 0.40 eV (37% of ωB97M-V's).", "of_which_eV": {"spin–orbit": -0.15}}, "adiabatic_electron_affinity": {"eV": {"ωB97M-V": 1.16, "PBE0-D3(BJ)": 1.3, "r²SCAN-D4": 1.37, "B2GP-PLYP-D3(BJ)": 0.97, "CCSD(T)": 1.21}, "agreement": "They agree on its sign, and span 0.40 eV (34% of ωB97M-V's).", "of_which_eV": {"zero-point": 0.01, "spin–orbit": -0.16}}, "anion's_vertical_detachment_energy": {"eV": {"ωB97M-V": 1.29, "PBE0-D3(BJ)": 1.36, "r²SCAN-D4": 1.24, "B2GP-PLYP-D3(BJ)": 1.07, "CCSD(T)": 1.26}, "agreement": "They agree on its sign, and span 0.29 eV (22% of ωB97M-V's).", "of_which_eV": {"spin–orbit": -0.16}}, "the_ion's_relaxation_from_the_neutral's_structure_in_ωB97M-V_eV": -0.09, "the_extra_electron's_orbital_in_the_relaxed_anion_in_ωB97M-V": {"percent_on": {"Ta 5d": 99}, "rms_radius_Å": 1.4, "without_that_electron_it_is_a": "doublet"}}, "breaking": {"a_threshold_is": "The least energy that an electron has to bring, for two parts at rest in their lowest forms. An ion can appear later than that, since no barrier or rate of breaking is calculated, and attachment happens only at the molecule's resonances, which aren't calculated either. A negative threshold means that the step gives out energy. To break a bond into neutrals or an ion pair, an electron usually has to excite the molecule first, which can take several eV more than the energy given. Only the breaks that are listed were calculated, and another, such as one within a ligand or the loss of H2 or HX, may need less.", "breaks": [{"parts": [{"species": "Ta", "name": "tantalum atom", "spins": {"Ta": "quartet", "Ta⁺": "quintet", "Ta⁻": "quintet"}, "in_ωB97M-V_eV": {"adiabatic ionisation energy": 7.71, "adiabatic electron affinity": -0.22}}, {"species": "S", "name": "sulfur atom", "spins": {"S": "triplet", "S⁺": "quartet", "S⁻": "doublet"}, "in_ωB97M-V_eV": {"adiabatic ionisation energy": 10.38, "adiabatic electron affinity": 2.13}}], "thresholds": [{"bond dissociation energy at 0 K": "TaS → Ta + S", "eV": {"ωB97M-V": 5.23, "PBE0-D3(BJ)": 5.44, "r²SCAN-D4": 5.56, "B2GP-PLYP-D3(BJ)": 5.56, "CCSD(T)": 5.48}, "agreement": "They agree on its sign, and span 0.33 eV (6% of ωB97M-V's).", "of_which_eV": {"zero-point": -0.04, "spin–orbit": -0.19}}, {"dissociative ionisation": "e⁻ + TaS → Ta⁺ + S + 2 e⁻", "eV": {"ωB97M-V": 12.94, "PBE0-D3(BJ)": 12.83, "r²SCAN-D4": 12.81, "B2GP-PLYP-D3(BJ)": 13.18, "CCSD(T)": 13.11}, "agreement": "They agree on its sign, and span 0.37 eV (3% of ωB97M-V's).", "of_which_eV": {"zero-point": -0.04, "spin–orbit": 0.01}, "dissociation_energy_of_TaS⁺_into_these_in_ωB97M-V_eV": 5.31}, {"dissociative ionisation": "e⁻ + TaS → Ta + S⁺ + 2 e⁻", "eV": {"ωB97M-V": 15.61, "PBE0-D3(BJ)": 15.84, "r²SCAN-D4": 15.93, "B2GP-PLYP-D3(BJ)": 15.83, "CCSD(T)": 15.73}, "agreement": "They agree on its sign, and span 0.32 eV (2% of ωB97M-V's).", "of_which_eV": {"zero-point": -0.04, "spin–orbit": -0.19}, "dissociation_energy_of_TaS⁺_into_these_in_ωB97M-V_eV": 7.98}, {"dissociative attachment": "e⁻ + TaS → Ta⁻ + S", "eV": {"ωB97M-V": 5.45, "PBE0-D3(BJ)": 5.29, "r²SCAN-D4": 5.34, "B2GP-PLYP-D3(BJ)": 5.77, "CCSD(T)": 5.5}, "agreement": "They agree on its sign, and span 0.48 eV (9% of ωB97M-V's).", "of_which_eV": {"zero-point": -0.04, "spin–orbit": 0.12}, "dissociation_energy_of_TaS⁻_into_these_in_ωB97M-V_eV": 6.61}, {"dissociative attachment": "e⁻ + TaS → Ta + S⁻", "eV": {"ωB97M-V": 3.1, "PBE0-D3(BJ)": 3.37, "r²SCAN-D4": 3.43, "B2GP-PLYP-D3(BJ)": 3.56, "CCSD(T)": 3.45}, "agreement": "They agree on its sign, and span 0.46 eV (15% of ωB97M-V's).", "of_which_eV": {"zero-point": -0.04, "spin–orbit": -0.21}, "dissociation_energy_of_TaS⁻_into_these_in_ωB97M-V_eV": 4.26}, {"ion pair": "e⁻ + TaS → Ta⁺ + S⁻ + e⁻", "eV": {"ωB97M-V": 10.81, "PBE0-D3(BJ)": 10.76, "r²SCAN-D4": 10.68, "B2GP-PLYP-D3(BJ)": 11.18, "CCSD(T)": 11.09}, "agreement": "They agree on its sign, and span 0.50 eV (5% of ωB97M-V's).", "of_which_eV": {"zero-point": -0.04, "spin–orbit": 0.0}}]}], "notes": ["In ωB97M-V the lowest dissociative ionisation here is e⁻ + TaS → Ta⁺ + S + 2 e⁻, at 12.94 eV. It's the lowest in the other methods too.", "In ωB97M-V the lowest dissociative attachment here is e⁻ + TaS → Ta + S⁻, at 3.10 eV. It's the lowest in the other methods too."]}, "structures": [{"species": "TaS", "spin": "doublet", "⟨S²⟩_in_ωB97M-V": 0.77, "spins_relaxed": ["doublet", "quartet"], "electronic_energies_of_other_low_spins_over_this_one_eV": {"quartet": {"ωB97M-V": 0.4, "PBE0-D3(BJ)": -0.03, "r²SCAN-D4": -0.15, "B2GP-PLYP-D3(BJ)": 0.34}}, "starts_relaxed": {"by the learned potential": 18, "by DFT": 6}, "in_ωB97X-D3(BJ)": {"parts": [{"part": "Ta", "count": 1, "Hirshfeld_charge_e": 0.26, "Hirshfeld_spin": 1.05}, {"part": "S", "count": 1, "distances_Å": {"Ta–S": 2.099}, "Hirshfeld_charge_e": -0.26, "Hirshfeld_spin": -0.05}], "zero_point_energy_eV": 0.037, "harmonic_wavenumbers_cm⁻¹": "593", "atoms_Å": "Ta 0.000 0.000 0.000; S -1.759 0.464 1.047"}}, {"species": "TaS⁺", "spin": "triplet", "⟨S²⟩_in_ωB97M-V": 2.02, "spins_relaxed": ["singlet", "triplet"], "electronic_energies_of_other_low_spins_over_this_one_eV": {"singlet": {"ωB97M-V": 0.01, "PBE0-D3(BJ)": 0.14, "r²SCAN-D4": 0.14, "B2GP-PLYP-D3(BJ)": 0.06, "note": "This is a mixture of spins (⟨S²⟩ is 0.81 in ωB97M-V), so the pure singlet's gap may differ much. It's probably about twice as large."}}, "starts_relaxed": {"by DFT": 8}, "in_ωB97X-D3(BJ)": {"parts": [{"part": "Ta", "count": 1, "Hirshfeld_charge_e": 1.0, "Hirshfeld_spin": 2.09}, {"part": "S", "count": 1, "distances_Å": {"Ta–S": 2.068}, "Hirshfeld_charge_e": 0.0, "Hirshfeld_spin": -0.09}], "zero_point_energy_eV": 0.039, "harmonic_wavenumbers_cm⁻¹": "627", "atoms_Å": "Ta 0.000 0.000 0.000; S -1.751 0.401 1.024"}}, {"species": "TaS⁻", "spin": "triplet", "⟨S²⟩_in_ωB97M-V": 2.17, "spins_relaxed": ["singlet", "triplet", "quintet"], "electronic_energies_of_other_low_spins_over_this_one_eV": {"singlet": {"ωB97M-V": 0.37, "PBE0-D3(BJ)": 0.36, "r²SCAN-D4": 0.17, "B2GP-PLYP-D3(BJ)": 0.3, "note": "This is a mixture of spins (⟨S²⟩ is 1.04 in ωB97M-V), so the pure singlet's gap may differ much. It's probably about twice as large."}}, "starts_relaxed": {"by DFT": 9}, "in_ωB97X-D3(BJ)": {"parts": [{"part": "Ta", "count": 1, "Hirshfeld_charge_e": -0.43, "Hirshfeld_spin": 2.04}, {"part": "S", "count": 1, "distances_Å": {"Ta–S": 2.189}, "Hirshfeld_charge_e": -0.57, "Hirshfeld_spin": -0.04}], "zero_point_energy_eV": 0.031, "harmonic_wavenumbers_cm⁻¹": "499", "atoms_Å": "Ta 0.000 0.000 0.000; S -1.834 0.455 1.105"}}], "notes_on_the_results": {"doubts": ["ωB97M-V is 0.35 eV from CCSD(T) for e⁻ + TaS → Ta + S⁻, so the main value is unsure.", "CCSD(T) is unsure, since its triples move it by 0.76 eV for e⁻ + TaS → Ta⁺ + S + 2 e⁻ (and over 0.6 eV for 2 more thresholds).", "The spin–orbit shift, which is only rough for a transition metal's ions, is 0.21 eV for e⁻ + TaS → Ta + S⁻ (and over 0.1 eV for the vertical electron affinity, the adiabatic electron affinity, the anion's vertical detachment energy and 3 more thresholds).", "The methods disagree on the spin of TaS: the quartet is lower in PBE0-D3(BJ) and r²SCAN-D4, by up to 0.15 eV. The relaxed TaS is taken as the doublet in every method.", "The singlet of TaS⁺ lies too close to its triplet to be sure of its spin.", "In ωB97M-V, TaS⁻ is a mixture of spins (⟨S²⟩ is 2.17, against 2.00 for a pure triplet), and no energy is corrected for that.", "In the reference determinant of CCSD(T), TaS⁻ at the neutral's structure is a mixture of spins (⟨S²⟩ is 2.26, against 2.00 for a pure triplet), which makes CCSD(T) and B2GP-PLYP-D3(BJ) less sure.", "In r²SCAN-D4 the adiabatic affinity is above the vertical detachment energy, by up to 0.12 eV in electronic energy, which a method's own lowest structures and states couldn't give. These are single points on ωB97X-D3(BJ)'s, so at least one of the two values is poor there."]}, "run_times": ["search over shapes, conformers and spins, with the learned potential OrbMol-v2 (2 atoms): 9 s on 4 vCPUs (AMD EPYC).", "ωB97X-D3(BJ) relaxations of a neutral species, with its vibrations, and its single points in four functionals and with spin–orbit coupling, and its ions at that structure, its Hartree–Fock orbitals and its dipole in small fields, in PySCF, 3 runs (1 to 2 atoms): 23 to 420 s each on 4 vCPUs (AMD EPYC).", "CCSD(T) in a quadruple-zeta basis, in PySCF, 9 runs (1 to 2 atoms): 6 to 284 s each on 4 vCPUs (AMD EPYC, Intel Xeon).", "ωB97X-D3(BJ) relaxations of a cation, with its vibrations, and its single points in four functionals and with spin–orbit coupling, in PySCF, 3 runs (1 to 2 atoms): 10 to 191 s each on 4 vCPUs (AMD EPYC).", "ωB97X-D3(BJ) relaxations of an anion, with its vibrations, and its single points in four functionals and with spin–orbit coupling, in PySCF, 3 runs (1 to 2 atoms): 16 to 428 s each on 4 vCPUs (AMD EPYC)."]}